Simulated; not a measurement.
{"formula": "Cs3V4O8(TeO3)2Cl", "space_group": "Pnnm", "property": "band gap", "method": {"name": "HSE06, without phonons or spin–orbit coupling, but for the values that name the coupling", "program": "dft", "known_error": "In our tests on seven magnetic oxides of Ti or V, HSE06's gap was 0.9 to 2.2 eV wider than the measured one."}, "notes": ["Whether the gap is direct is judged in the zone of the magnetic cell, which is twice as large as the crystal's primitive cell and folds its bands.", "Excitations within a partly filled d shell can absorb light far below this gap.", "That is with the moments along c, and is only an estimate, since a magnet's band edges may be other states in the two methods.", "The remaining notes are on the crystal's structure and ground state.", "r²SCAN+U can choose the wrong magnetic order, or give one to a crystal that really has none.", "A U can give moments to a compound with one d electron that really has none, as it does the metal SrVO₃, and VO₂, whose ions really pair."], "values": {"band_gap_eV": 3.37, "gap_type": "indirect, but nearly direct", "least_direct_gap_eV": 3.4, "band_gap_with_spin_orbit_eV": 3.36, "sizes_of_the_largest_moments_within_atomic_spheres_μB": {"V": 0.68}}, "structure": {"cell": {"a": 6.825, "b": 24.385, "c": 5.47}, "sites": [["Cs", "2a", 0, 0, 0], ["Cs", "4g", 0.1762, 0.2293, 0], ["V", "4g", 0.3506, 0.8615, 0], ["V", "4g", 0.4538, 0.3833, 0], ["Te", "4g", 0.0553, 0.5843, 0], ["Cl", "2d", 0, 0.5, 0.5], ["O", "4g", 0.2818, 0.7985, 0], ["O", "4g", 0.3344, 0.5709, 0], ["O", "4g", 0.5163, 0.3195, 0], ["O", "8h", 0.0628, 0.6348, 0.2567], ["O", "8h", 0.1879, 0.8975, 0.2475]], "relaxed_in": "r²SCAN+U (U = 1 eV on V)", "starting_structure": "a measured one from the Crystallography Open Database"}, "ground_state": {"method": "r²SCAN+U", "program": "dft", "energy_above_hull_meV_per_atom": 0, "band_gap_eV": 2.07, "band_gap_with_spin_orbit_eV": 2.06, "magnetic_order": "antiferromagnetic"}, "notes_on_the_results": {"notes": ["The gap with spin–orbit coupling is HSE06's, less the 0.01 eV that the coupling takes from the gap in r²SCAN+U on this structure."]}, "run_times": {"this_property": ["HSE06 single point with band energies (96 atoms, 4 k-points, bands at 1 k-point, spin-polarised): 3.0 min on 32 vCPUs (AMD EPYC)."]}}